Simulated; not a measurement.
{"formula": "Y2CrO5", "space_group": "Pnma", "property": "Bader charges", "method": {"name": "r²SCAN+U (U = 1 eV on Cr), with Bader's analysis of the density", "program": "our DFT code", "known_error": "In our tests on over 100 crystals, our DFT code's and VASP's mean charges of an element differed by 0.01 e in the median, and by about 0.3 e at most, in perchlorates, where our DFT code's match a calculation with all the electrons."}, "notes": ["Sites are numbered by element in the order of the structure's list, and are given only where an element's atoms differ by 0.05 e or more.", "A Bader charge is not an oxidation state: in a salt it's usually smaller, and in an alloy it also counts how the atoms share the space.", "Our own script averages the atoms' charges, and gives any maximum of the density on a bond between two like atoms of a non-metal or metalloid to those atoms.", "The remaining notes are on the crystal's structure and ground state.", "In our tests on oxides, the gap in r²SCAN with a U missed measured ones by 0.5 eV on average, and was about as often too wide as too narrow.", "r²SCAN+U can choose the wrong magnetic order, or give one to a crystal that really has none."], "caution": "The crystal's structure or ground state is in some doubt; see the notes after the results.", "structure": {"cell": {"a": 10.159, "b": 3.786, "c": 10.9}, "sites": [["Y", "4c", 0.1092, 0.25, 0.2216], ["Y", "4c", 0.1397, 0.25, 0.552], ["Cr", "4c", 0.1776, 0.25, 0.8761], ["O", "4c", 0.0112, 0.25, 0.8438], ["O", "4c", 0.2276, 0.25, 0.0362], ["O", "4c", 0.2755, 0.25, 0.3783], ["O", "4c", 0.2655, 0.25, 0.7309], ["O", "4c", 0.492, 0.25, 0.1044]], "relaxed_in": "r²SCAN+U (U = 1 eV on Cr)", "starting_structure": "a guess, made by putting other elements into a known structure and scaling its cell"}, "values": {"mean_charges_e": {"Y": 2.26, "Cr": 2.02, "O": -1.31}, "charges_of_unlike_sites_e": {"O1": -1.19, "O2": -1.3, "O3": -1.29, "O4": -1.29, "O5": -1.47}, "mean_basin_volumes_Å3": {"Y": 12.5, "Cr": 7.7, "O": 14.4}}, "ground_state": {"method": "r²SCAN+U", "program": "our DFT code", "energy_above_hull_meV_per_atom": 17, "magnetic_order": "antiferromagnetic"}, "notes_on_the_results": {"notes": ["The remaining notes are on the crystal's structure and ground state.", "The crystal's relaxation moved far from the starting structure."]}, "run_times": {"this_property": ["Our DFT code, r²SCAN+U single point with Bader charges (32 atoms, 96 k-points, spin-polarised): 70 s on 16 vCPUs (AMD EPYC)."]}}